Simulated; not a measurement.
{"film": "amorphous InGaZnO₄ of low density (4.75 g/cm³)", "defect": "none", "method": "Plane-wave PAW DFT in VASP 6.6.1, with the potentials In_d, Ga_d_GW, Zn, O and H, at 450 eV, in a periodic amorphous cell of about 72 metal atoms, made self-consistent at the one k-point (¼, ¼, ¼). Each run begins with a rough one in PBEsol, which in a charged cell gives a BRMIX warning, as it starts from neutral atoms. Every run is a single point at a structure that r²SCAN relaxed in our DFT code, in a cell that a learned potential had quenched. The O K edge is the absorption of X-rays by one O's 1s electron, in the dipole approximation, as the mean of three polarisations. The cell is made self-consistent, without spin, with a whole 1s electron or half of one taken from that O and from the cell, in the meta-GGA r²SCAN or LAK. With that density held, the empty levels are found at four special k-points. A line's energy is its level, plus the cost in total energy of the whole hole in the same functional, plus one constant for each method, which puts crystalline ZnO's highest peak at 537.6 eV, the median of seven published spectra, which span 1.1 eV. Lines are Gaussians, 1 eV wide at half height, and there are no vibrations or excitations of a second electron. Everything is for 528 to 548 eV. The edge is where the cross-section first reaches 0.25 Mb, the mean energy is weighted by it, and a peak is a maximum that stands out by 3% of the highest. An initial-state shift is the depth of r²SCAN's 1s level with no hole, less the mean in the perfect cell. The O were drawn at random. In, Ga and Zn count as bonded to O within 2.65, 2.35 and 2.5 Å, and to H within 2.45, 2.2 and 2.25, and H to O within 1.3.", "film's_making": "The film is modelled by 8 cubic, periodic and stoichiometric cells of 168 atoms, with no surface and no hydrogen of their own. A learned potential cooled each from a melt, at 10 K/ps from 1,900 to 700 K, in a swollen box that it then released, which left it less dense, with wider voids. r²SCAN relaxed the cells to zero pressure, though a cube keeps a shear stress of about 1 GPa, and aged them: it put a vacancy (neutral, and +2) or a proton at each O, or a hydride beside each metal atom, relaxed, undid that and relaxed again, and kept any form that was over 0.04 eV lower with no O–O or metal–metal bond. A wider search can still find lower ones. A sputtered or ALD film isn't made so, and its structure may differ.", "known_errors": "At three sites in r²SCAN with a whole hole, a 3×3×3 mesh in place of the four k-points changed the cross-section by 1% on average, and moved the edge and peaks by at most 0.1 eV, though a faint peak can come or go. No larger cell was tried, and no second code has repeated a spectrum.", "lab_check": "Six measured peaks of crystalline β-Ga₂O₃, In₂O₃ and Mg(OH)₂ were compared with our nearest ones. On the scale that we had fixed beforehand, from the highest peaks of ZnO and MgO, r²SCAN's with a whole hole were 1.0 eV off on average, or 30% of the peaks' spacing, which misses our bar of 15%. That matched different peaks of MgO, so after seeing the spectra we set the scale here on ZnO alone. On it the miss is 0.5 eV (15%) with a whole hole in either functional, which is no fresh test. Half a hole does as well on the oxides, but gives no separate first peak in the hydroxide. The heights weren't checked, and we found no measured spectrum of a film like these or of a defect.", "series": "O K edges: perfect cells of amorphous InGaZnO₄ of low density (4.75 g/cm³)", "cell": {"name": "cell 3", "atoms": "In24 Ga24 Zn24 O96", "side_Å": 13.65, "film's_density_g/cm³": 4.75}, "atoms": [{"O": "atom 104", "neighbours_(and_how_many_O_each_metal_has)": "Zn at 1.87 Å (4 O), Zn at 1.99 Å (4 O), Zn at 2.06 Å (5 O), In at 2.24 Å (5 O)", "initial-state_shift_in_r²SCAN_eV": -0.22, "cross-section_in_Mb_at_every_0.5_eV_from_528_eV": {"r²SCAN, whole hole": "0.00 0.00 0.00 0.00 0.00 0.02 0.09 0.23 0.42 0.58 0.77 0.96 1.02 0.98 0.90 0.82 0.72 0.59 0.51 0.54 0.61 0.56 0.46 0.44 0.48 0.49 0.51 0.54 0.56 0.58 0.56 0.50 0.48 0.50 0.49 0.47 0.42 0.37 0.37 0.40 0.41"}, "peaks_in_eV_(and_Mb)": {"r²SCAN, whole hole": "533.9 (1.03), 538.0 (0.61), 542.5 (0.58)", "r²SCAN, half a hole": "534.0 (1.15), 537.9 (0.76), 542.5 (0.68)", "LAK, whole hole": "533.8 (1.01), 538.0 (0.58), 542.6 (0.54)"}, "edge_eV": {"r²SCAN, whole hole": 531.55, "r²SCAN, half a hole": 531.58, "LAK, whole hole": 531.43}, "mean_energy_eV": {"r²SCAN, whole hole": 538.77, "r²SCAN, half a hole": 539.02, "LAK, whole hole": 538.71}}, {"O": "atom 143", "neighbours_(and_how_many_O_each_metal_has)": "Ga at 1.77 Å (4 O), Zn at 2.03 Å (4 O), In at 2.14 Å (5 O)", "initial-state_shift_in_r²SCAN_eV": -0.14, "cross-section_in_Mb_at_every_0.5_eV_from_528_eV": {"r²SCAN, whole hole": "0.00 0.00 0.00 0.00 0.00 0.02 0.08 0.19 0.36 0.58 0.72 0.83 0.87 0.82 0.79 0.93 1.10 1.07 0.85 0.66 0.56 0.47 0.45 0.45 0.43 0.39 0.36 0.38 0.39 0.41 0.45 0.45 0.43 0.42 0.41 0.36 0.32 0.33 0.35 0.39 0.43"}, "peaks_in_eV_(and_Mb)": {"r²SCAN, whole hole": "533.9 (0.87), 536.2 (1.12), 543.2 (0.46)", "r²SCAN, half a hole": "536.4 (1.24), 543.0 (0.54)", "LAK, whole hole": "536.0 (1.07), 543.2 (0.44)"}, "edge_eV": {"r²SCAN, whole hole": 531.71, "r²SCAN, half a hole": 531.72, "LAK, whole hole": 531.6}, "mean_energy_eV": {"r²SCAN, whole hole": 538.46, "r²SCAN, half a hole": 538.78, "LAK, whole hole": 538.43}}, {"O": "atom 159", "neighbours_(and_how_many_O_each_metal_has)": "Zn at 1.84 Å (3 O), Zn at 1.90 Å (4 O), In at 2.07 Å (6 O)", "initial-state_shift_in_r²SCAN_eV": -0.28, "cross-section_in_Mb_at_every_0.5_eV_from_528_eV": {"r²SCAN, whole hole": "0.00 0.00 0.00 0.00 0.00 0.01 0.06 0.18 0.39 0.69 1.03 1.15 1.09 0.89 0.60 0.44 0.42 0.49 0.58 0.67 0.71 0.66 0.58 0.54 0.51 0.48 0.52 0.59 0.58 0.51 0.43 0.39 0.37 0.38 0.38 0.37 0.36 0.34 0.36 0.38 0.40"}, "peaks_in_eV_(and_Mb)": {"r²SCAN, whole hole": "533.5 (1.15), 538.0 (0.71), 541.7 (0.60)", "r²SCAN, half a hole": "533.9 (1.27), 537.9 (0.84), 541.6 (0.72)", "LAK, whole hole": "533.2 (1.15), 537.8 (0.66), 541.5 (0.58)"}, "edge_eV": {"r²SCAN, whole hole": 531.69, "r²SCAN, half a hole": 531.77, "LAK, whole hole": 531.52}, "mean_energy_eV": {"r²SCAN, whole hole": 538.57, "r²SCAN, half a hole": 538.8, "LAK, whole hole": 538.47}}, {"O": "atom 131", "neighbours_(and_how_many_O_each_metal_has)": "Zn at 2.08 Å (4 O), In at 2.18 Å (6 O), In at 2.19 Å (5 O), In at 2.27 Å (5 O)", "initial-state_shift_in_r²SCAN_eV": 0.34, "cross-section_in_Mb_at_every_0.5_eV_from_528_eV": {"r²SCAN, whole hole": "0.00 0.00 0.00 0.00 0.00 0.01 0.05 0.16 0.43 0.89 1.21 1.12 0.95 0.83 0.74 0.66 0.62 0.65 0.67 0.67 0.66 0.63 0.67 0.68 0.57 0.47 0.43 0.42 0.39 0.36 0.37 0.36 0.33 0.30 0.30 0.32 0.31 0.29 0.28 0.28 0.29"}, "peaks_in_eV_(and_Mb)": {"r²SCAN, whole hole": "533.1 (1.22), 537.6 (0.67), 539.3 (0.69)", "r²SCAN, half a hole": "533.6 (1.25), 537.4 (0.86), 539.2 (0.89)", "LAK, whole hole": "533.0 (1.15), 536.5 (0.65)"}, "edge_eV": {"r²SCAN, whole hole": 531.71, "r²SCAN, half a hole": 531.59, "LAK, whole hole": 531.61}, "mean_energy_eV": {"r²SCAN, whole hole": 538.02, "r²SCAN, half a hole": 538.2, "LAK, whole hole": 537.98}}, {"O": "atom 79", "neighbours_(and_how_many_O_each_metal_has)": "Ga at 1.84 Å (4 O), Zn at 2.02 Å (4 O), In at 2.09 Å (6 O)", "initial-state_shift_in_r²SCAN_eV": -0.16, "cross-section_in_Mb_at_every_0.5_eV_from_528_eV": {"r²SCAN, whole hole": "0.00 0.00 0.00 0.00 0.00 0.02 0.07 0.18 0.37 0.62 0.81 0.76 0.67 0.73 0.80 0.86 0.88 0.91 0.91 0.74 0.59 0.52 0.53 0.56 0.57 0.57 0.54 0.49 0.46 0.43 0.41 0.38 0.37 0.42 0.43 0.38 0.35 0.36 0.41 0.43 0.40"}, "peaks_in_eV_(and_Mb)": {"r²SCAN, whole hole": "533.1 (0.82), 536.8 (0.93), 540.3 (0.58), 544.8 (0.44)", "r²SCAN, half a hole": "536.9 (1.17), 544.5 (0.53), 547.0 (0.49)", "LAK, whole hole": "533.0 (0.75), 535.7 (0.89), 540.6 (0.56), 544.8 (0.43)"}, "edge_eV": {"r²SCAN, whole hole": 531.71, "r²SCAN, half a hole": 531.62, "LAK, whole hole": 531.65}, "mean_energy_eV": {"r²SCAN, whole hole": 538.69, "r²SCAN, half a hole": 538.98, "LAK, whole hole": 538.68}}, {"O": "atom 81", "neighbours_(and_how_many_O_each_metal_has)": "Ga at 1.84 Å (4 O), Ga at 1.88 Å (4 O), In at 2.25 Å (4 O)", "initial-state_shift_in_r²SCAN_eV": 0.55, "cross-section_in_Mb_at_every_0.5_eV_from_528_eV": {"r²SCAN, whole hole": "0.00 0.00 0.00 0.00 0.00 0.00 0.00 0.03 0.13 0.37 0.64 0.80 1.00 1.19 1.26 1.11 0.83 0.72 0.79 0.89 0.92 0.86 0.68 0.50 0.37 0.31 0.29 0.29 0.30 0.33 0.35 0.34 0.33 0.35 0.39 0.43 0.43 0.41 0.41 0.42 0.42"}, "peaks_in_eV_(and_Mb)": {"r²SCAN, whole hole": "534.9 (1.26), 537.9 (0.92)", "r²SCAN, half a hole": "535.2 (1.30), 538.4 (1.26)", "LAK, whole hole": "535.0 (1.24), 538.1 (0.87)"}, "edge_eV": {"r²SCAN, whole hole": 532.28, "r²SCAN, half a hole": 532.23, "LAK, whole hole": 532.22}, "mean_energy_eV": {"r²SCAN, whole hole": 538.55, "r²SCAN, half a hole": 538.93, "LAK, whole hole": 538.52}}, {"O": "atom 84", "neighbours_(and_how_many_O_each_metal_has)": "Ga at 1.86 Å (4 O), Ga at 1.86 Å (4 O), Zn at 2.03 Å (4 O)", "initial-state_shift_in_r²SCAN_eV": 0.02, "cross-section_in_Mb_at_every_0.5_eV_from_528_eV": {"r²SCAN, whole hole": "0.00 0.00 0.00 0.00 0.00 0.00 0.01 0.05 0.14 0.26 0.41 0.69 0.94 1.13 1.22 1.16 1.08 0.97 0.89 0.82 0.80 0.77 0.66 0.51 0.43 0.46 0.48 0.47 0.43 0.40 0.35 0.32 0.31 0.28 0.26 0.27 0.31 0.33 0.34 0.35 0.35"}, "peaks_in_eV_(and_Mb)": {"r²SCAN, whole hole": "534.9 (1.22), 541.1 (0.48)", "r²SCAN, half a hole": "535.9 (1.28)", "LAK, whole hole": "535.1 (1.24)"}, "edge_eV": {"r²SCAN, whole hole": 532.47, "r²SCAN, half a hole": 532.7, "LAK, whole hole": 532.42}, "mean_energy_eV": {"r²SCAN, whole hole": 538.43, "r²SCAN, half a hole": 538.9, "LAK, whole hole": 538.38}}, {"O": "atom 138", "neighbours_(and_how_many_O_each_metal_has)": "Ga at 1.82 Å (4 O), Zn at 1.92 Å (4 O), In at 2.05 Å (5 O)", "initial-state_shift_in_r²SCAN_eV": -0.14, "cross-section_in_Mb_at_every_0.5_eV_from_528_eV": {"r²SCAN, whole hole": "0.00 0.00 0.00 0.00 0.00 0.01 0.05 0.14 0.25 0.37 0.48 0.61 0.71 0.88 1.02 0.99 0.92 0.92 0.95 0.83 0.69 0.69 0.68 0.56 0.49 0.47 0.41 0.38 0.39 0.39 0.40 0.43 0.41 0.40 0.43 0.45 0.43 0.42 0.42 0.42 0.40"}, "peaks_in_eV_(and_Mb)": {"r²SCAN, whole hole": "535.1 (1.03), 536.9 (0.95), 543.5 (0.43), 545.4 (0.45)", "r²SCAN, half a hole": "536.8 (1.15), 543.2 (0.51), 545.0 (0.55)", "LAK, whole hole": "534.8 (1.02), 545.3 (0.44)"}, "edge_eV": {"r²SCAN, whole hole": 531.98, "r²SCAN, half a hole": 532.05, "LAK, whole hole": 531.9}, "mean_energy_eV": {"r²SCAN, whole hole": 538.88, "r²SCAN, half a hole": 539.24, "LAK, whole hole": 538.79}}], "mean_spectrum_of_those_atoms": {"cross-section_in_Mb_at_every_0.5_eV_from_528_eV": {"r²SCAN, whole hole": "0.00 0.00 0.00 0.00 0.00 0.01 0.05 0.15 0.31 0.54 0.76 0.86 0.91 0.93 0.92 0.87 0.82 0.79 0.77 0.73 0.69 0.65 0.59 0.53 0.48 0.46 0.44 0.45 0.44 0.43 0.42 0.40 0.38 0.38 0.39 0.38 0.37 0.36 0.37 0.38 0.39", "r²SCAN, half a hole": "0.00 0.00 0.00 0.00 0.01 0.03 0.08 0.17 0.29 0.46 0.63 0.79 0.89 0.93 0.94 0.94 0.94 0.96 0.96 0.93 0.89 0.85 0.77 0.69 0.64 0.60 0.59 0.57 0.54 0.52 0.50 0.47 0.46 0.47 0.47 0.44 0.42 0.42 0.43 0.43 0.43", "LAK, whole hole": "0.00 0.00 0.00 0.00 0.00 0.02 0.07 0.18 0.35 0.58 0.76 0.85 0.89 0.91 0.90 0.86 0.80 0.76 0.72 0.68 0.65 0.60 0.55 0.50 0.46 0.44 0.44 0.44 0.42 0.41 0.41 0.39 0.37 0.38 0.38 0.37 0.36 0.36 0.36 0.38 0.38"}, "peaks_in_eV_(and_Mb)": {"r²SCAN, whole hole": "534.6 (0.93)", "r²SCAN, half a hole": "536.7 (0.97)", "LAK, whole hole": "534.6 (0.91)"}, "edge_eV": {"r²SCAN, whole hole": 531.84, "r²SCAN, half a hole": 531.85, "LAK, whole hole": 531.74}, "mean_energy_eV": {"r²SCAN, whole hole": 538.55, "r²SCAN, half a hole": 538.86, "LAK, whole hole": 538.5}}, "run_times": ["r²SCAN ground state, with core levels and field gradients, in VASP (168 atoms): 928 s on 16 vCPUs (Intel Xeon).", "r²SCAN single point with a core hole, and its absorption at that density, in VASP, 8 runs (168 atoms): 1,734 to 3,235 s each on 16 vCPUs (AMD EPYC, Intel Xeon).", "r²SCAN single point with half a core hole, and its absorption at that density, in VASP, 8 runs (168 atoms): 1,746 to 3,444 s each on 16 vCPUs (AMD EPYC, Intel Xeon).", "LAK single point with a core hole, and its absorption at that density, in VASP, 8 runs (168 atoms): 1,784 to 5,829 s each on 16 vCPUs (AMD EPYC, Intel Xeon).", "LAK ground state, with core levels and field gradients, in VASP (168 atoms): 839 s on 16 vCPUs (Intel Xeon)."]}